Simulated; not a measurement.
{"formula": "Ca4Ga3Ge", "space_group": "Pmm2", "property": "electric field gradients and quadrupole couplings", "method": {"name": "r²SCAN", "program": "dft", "known_error": "In our tests on 74 crystals, 83 quadrupole couplings of various elements lay typically 10% from the measured ones, and within 25% four times in five, though small ones can be far off."}, "notes": ["The gradients are for atoms at rest. Vzz is the tensor's principal value of largest size. A coupling is the size of eQVzz/h, for the isotope's tabulated quadrupole moment Q (Stone, IAEA, INDC(NDS)-0833, 2021). A site's number counts its element's sites in the structure's order."], "caution": "Some of these results are doubtful; see the notes after them.", "structure": {"cell": {"a": 4.211, "b": 4.452, "c": 11.047}, "sites": [["Ca", "1a", 0, 0, 0], ["Ca", "1b", 0, 0.5, 0.4995], ["Ca", "1c", 0.5, 0, 0.2792], ["Ca", "1d", 0.5, 0.5, 0.7833], ["Ga", "1a", 0, 0, 0.7048], ["Ga", "1b", 0, 0.5, 0.2087], ["Ga", "1c", 0.5, 0, 0.5771], ["Ge", "1d", 0.5, 0.5, 0.0691]], "relaxed_in": "r²SCAN", "starting_structure": "a calculated one from the Alexandria database"}, "values": {"sites": {"Ca1": {"Vzz_1e21_V_per_m2": 0.32, "asymmetry": 0.31, "isotope": "43Ca", "quadrupole_coupling_size_MHz": 0.312, "highest_NQR_line_MHz": 0.066}, "Ca2": {"Vzz_1e21_V_per_m2": 0.44, "asymmetry": 0.63, "isotope": "43Ca", "quadrupole_coupling_size_MHz": 0.439, "highest_NQR_line_MHz": 0.09}, "Ca3": {"Vzz_1e21_V_per_m2": 0.94, "asymmetry": 0.57, "isotope": "43Ca", "quadrupole_coupling_size_MHz": 0.93, "highest_NQR_line_MHz": 0.192}, "Ca4": {"Vzz_1e21_V_per_m2": 0.47, "asymmetry": 0.63, "isotope": "43Ca", "quadrupole_coupling_size_MHz": 0.459, "highest_NQR_line_MHz": 0.094}, "Ga1": {"Vzz_1e21_V_per_m2": -3.77, "asymmetry": 0.76, "Vzz_axis": "along a", "isotope": "69Ga", "quadrupole_coupling_size_MHz": 15.6, "highest_NQR_line_MHz": 8.5}, "Ga2": {"Vzz_1e21_V_per_m2": -2.23, "asymmetry": 0.15, "Vzz_axis": "along c", "isotope": "69Ga", "quadrupole_coupling_size_MHz": 9.2, "highest_NQR_line_MHz": 4.62}, "Ga3": {"Vzz_1e21_V_per_m2": -4.17, "asymmetry": 0.58, "Vzz_axis": "along a", "isotope": "69Ga", "quadrupole_coupling_size_MHz": 17.3, "highest_NQR_line_MHz": 9.09}, "Ge": {"Vzz_1e21_V_per_m2": -4.5, "asymmetry": 0.77, "isotope": "73Ge", "quadrupole_coupling_size_MHz": 21.3, "highest_NQR_line_MHz": 3.38}}}, "ground_state": {"method": "r²SCAN", "program": "dft", "energy_above_hull_meV_per_atom": 22, "magnetic_order": "none"}, "notes_on_the_results": {"notes": ["By Löwdin's projections, Ga1's p orbital along the axis of Vzz holds 0.81 electrons, and the two across it 0.91 each on average; Ga2's p orbital along the axis of Vzz holds 0.89 electrons, and the two across it 0.81 each on average; Ga3's p orbital along the axis of Vzz holds 0.80 electrons, and the two across it 0.90 each on average. These counts move charge from anions to cations, so they compare only between sites with like neighbours, and to about 0.03 electron. In our tests an imbalance of under 0.2 electron followed the gradient poorly.", "At Ca1, Ca2, Ca3, Ca4 and Ge, a coarser mesh of k-points may change the gradient by up to a quarter, or by 0.04 × 10²¹ V/m² where it is small."]}, "run_times": {"this_property": ["r²SCAN single point with electric field gradients, 2 runs (8 atoms): 25 s (880 k-points) and 32 s (1,820 k-points) on 16 vCPUs (AMD EPYC).", "r²SCAN single point (8 atoms, 432 k-points): 49 s on 4 vCPUs (AMD EPYC).", "Together these used 18 vCPU-minutes."]}}